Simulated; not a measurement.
{"formula": "SrCrCoP2", "space_group": "I-4m2", "property": "band gap", "method": {"name": "HSE06, without phonons or spin–orbit coupling", "program": "dft", "known_error": "In our tests HSE06 closed several narrow gaps, of up to 0.3 eV, and an optical one of 0.75 eV. A zero can also be false where the real crystal has a lower symmetry."}, "notes": ["The run keeps the crystal's symmetry, so it could miss a gap that needs orbitals or charges to order.", "The remaining notes are on the crystal's structure and ground state.", "r²SCAN can give a metal moments that are too large, or that the real one lacks, and can choose the wrong order."], "caution": "Some of these results are doubtful; see the notes after them.", "values": {"band_gap_eV": 0.0}, "structure": {"cell": {"a": 3.877, "c": 11.736}, "sites": [["Sr", "2a", 0, 0, 0], ["Cr", "2c", 0, 0.5, 0.25], ["Co", "2d", 0, 0.5, 0.75], ["P", "4e", 0, 0, 0.352]], "relaxed_in": "r²SCAN", "starting_structure": "a calculated one from the Alexandria database"}, "ground_state": {"method": "r²SCAN", "program": "dft", "energy_above_hull_meV_per_atom": 0, "band_gap_eV": 0.0, "magnetic_order": "antiferromagnetic", "kind_of_order_is_decided_in_this_method": false}, "notes_on_the_results": {"notes": ["The moments change markedly in HSE06: one on Co is 1.76 μB, against 0.90 μB in r²SCAN.", "The remaining notes are on the crystal's structure and ground state.", "The magnetic order is undecided, since the lowest states are too close to rank with confidence."]}, "run_times": {"this_property": ["HSE06 single point with band energies (10 atoms, 147 k-points, bands at 7 k-points, spin-polarised): 13 min on 16 vCPUs (AMD EPYC).", "HSE06 single point (10 atoms, 147 k-points, spin-polarised): 2.9 min on 16 vCPUs (AMD EPYC).", "Together these used 4.3 vCPU-hours."]}}